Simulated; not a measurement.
{"formula": "Pb2OBrF", "space_group": "Cmme", "property": "relaxed structure and formation energy", "method": {"name": "r²SCAN", "program": "dft", "known_error": "On oxides and halides in our tests, it missed measured formation enthalpies by 0.07 eV per atom and volumes by 1% on average. Its competing phases and elements may have used any of our builds. Put on one zero, their energies agreed within 0.13 meV per atom in nine of ten, but about one magnetic run in fifty ended in another state."}, "notes": ["A learned potential took the relaxation's first steps, and DFT finished it. No distortion of lower symmetry was looked for, except any that an order of spins or orbitals brings, so the crystal may be unstable against one.", "The values with spin–orbit coupling rest on a further run, with no atom moved. All the others leave it out. In our tests on four compounds of Pb, formation energies lay 0.12 eV per atom below measured enthalpies on average without the coupling, and 0.03 below with it.", "The hull is built from a list of measured and predicted phases of these elements, in the same method. Most of those were relaxed by a learned potential and then loosely by DFT, which in a few left the potential's cell as it was.", "Without spin–orbit coupling, which lowers free atoms of Tl, Pb, Bi and Po, the cohesive energy is too high.", "The formation energy is relative to fcc Pb, O₂ molecules, solid Br₂ and F₂ molecules.", "Our list of phases has no other structure of this formula, so none was compared.", "The relaxed crystal is itself among the listed phases, one from the Materials Project.", "The gap in r²SCAN is typically 20 to 30% too narrow, by our tests.", "With spin–orbit coupling a gap in r²SCAN is usually too narrow, so it needn't be nearer the real one than the gap without."], "structure": {"cell": {"a": 5.829, "b": 12.969, "c": 5.844}, "sites": [["Pb", "8m", 0, 0.0985, 0.2203], ["O", "4a", 0.25, 0, 0], ["Br", "4g", 0, 0.25, 0.7695], ["F", "4b", 0.25, 0, 0.5]], "relaxed_in": "r²SCAN", "before_relaxation": {"source": "a calculated one from the Materials Project", "space_group": "Cmme", "cell": {"a": 5.91, "b": 13.187, "c": 5.938}, "sites": [["Pb", "8m", 0, 0.0985, 0.2191], ["O", "4a", 0.25, 0, 0], ["Br", "4g", 0, 0.25, 0.7709], ["F", "4b", 0.25, 0, 0.5]]}}, "values": {"formation_energy_eV_per_atom": -1.686, "energy_above_hull_meV_per_atom": 0, "cohesive_energy_eV_per_atom": 3.82, "band_gap_eV": 2.72, "gap_is_direct": false, "least_direct_gap_eV": 3.07, "density_g_per_cm3": 7.96, "volume_Å3_per_atom": 22.09, "magnetic_order": "none", "formation_energy_with_spin_orbit_eV_per_atom": -1.565, "band_gap_with_spin_orbit_eV": 2.54, "least_direct_gap_with_spin_orbit_eV": 2.89, "dimensions_of_bonding": 3, "is_polar": false, "nearest_neighbours_Å": {"Pb–O": 2.33, "Pb–F": 2.54, "Pb–Br": 3.29}, "neighbours": {"Pb": "2 O at 2.33 Å, 2 F at 2.54 Å, 4 Br (1 at 3.29, 2 at 3.52 and 1 at 3.76 Å) and 1 Pb at 3.63 Å", "O": "4 Pb at 2.33 Å", "Br": "8 Pb (2 at 3.29, 4 at 3.52 and 2 at 3.76 Å)", "F": "4 Pb at 2.54 Å"}, "lowest_mixture_of_other_formulas": [{"formula": "Pb3O2Br2", "space_group": "Pnma", "share_of_atoms": 0.7, "formation_energy_eV_per_atom": -1.254, "structure_is_from": "the Materials Project"}, {"formula": "PbF2", "space_group": "Fm-3m", "share_of_atoms": 0.3, "formation_energy_eV_per_atom": -2.557, "structure_is_from": "the Materials Project"}], "energy_above_that_mixture_meV_per_atom": -41}, "notes_on_the_results": {"notes": ["Through its 2 O, 4 Br and 2 F, Pb shares faces with 5 Pb, edges with 8 Pb, and corners with 8 Pb.", "No moments survive from a start with parallel spins.", "The band gap is indirect, from a point near k = (0.53, 0.02, 0.5) to Γ. The least direct gap lies at Γ. Here k is in the reciprocal axes of the conventional cell."]}, "run_times": {"relaxation_and_ground_state": ["The learned potential PET-MAD, first guess at the structure, which DFT may not use (10 atoms): 11 s on 4 vCPUs (AMD EPYC).", "r²SCAN single point, 2 runs (10 atoms): 5 s (36 k-points) and 13 s (48 k-points, spin-polarised) on 4 vCPUs (Intel Xeon).", "r²SCAN relaxation (10 atoms, 48 k-points, 7 steps): 23 s on 4 vCPUs (Intel Xeon).", "r²SCAN relaxation (10 atoms, 200 k-points, 2 steps): 6 s on 16 vCPUs (AMD EPYC).", "r²SCAN single point with band energies, 3 runs (10 atoms, 48 k-points): from 5 s (bands at 10 k-points) to 15 s (bands at 77 k-points) on 4 vCPUs, summing to 33 s.", "r²SCAN+SOC single point with band energies, 2 runs (10 atoms, 36 k-points): 6 s (bands at 12 k-points) and 10 s (with a search for the band edges over many further k-points) on 16 vCPUs.", "Together these used 12 vCPU-minutes."]}}